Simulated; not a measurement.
{"formula": "Ti3O5", "space_group": "C2/c", "property": "relaxed structure and formation energy", "method": {"name": "r²SCAN+U (U = 1.4 eV on Ti)", "program": "dft", "known_error": "On oxides and halides with a U in our tests, it missed measured formation enthalpies by 0.03 eV per atom and volumes by 1% on average. Its competing phases and elements may have used any of our builds. Put on one zero, their energies agreed within 0.13 meV per atom in nine of ten, but about one magnetic run in fifty ended in another state."}, "notes": ["A learned potential took the relaxation's first steps, and DFT finished it. No distortion of lower symmetry was looked for, except any that an order of spins or orbitals brings, so the crystal may be unstable against one.", "The hull is built from a list of measured and predicted phases of these elements, in the same method. Most of those were relaxed by a learned potential and then loosely by DFT, which in a few left the potential's cell as it was.", "The energies of the metals with a U, and of O₂, F₂ and Cl₂, each have a shift that is fitted to measured formation enthalpies.", "A label such as Ti1 counts that element's sites, in the structure's order.", "The formation energy is relative to Ti's fitted energy and O₂'s fitted energy.", "A real form can lie above another if it is made at high pressure or temperature. DFT can also misrank two forms, as r²SCAN puts rutile above anatase, and hcp Co above bcc.", "In our tests on six oxides and oxyhalides of Ti or V with one d electron, the gap in r²SCAN with a U was 0.1 to 0.7 eV too narrow in three, but about 0.8 too wide in the three whose measured gaps are only 0.1 to 0.2 eV.", "r²SCAN+U can choose the wrong magnetic order, or give one to a crystal that really has none.", "A U can give moments to a compound with one d electron that really has none, as it does the metal SrVO₃, and VO₂, whose ions really pair."], "caution": "Some of these results are doubtful; see the notes after them.", "structure": {"cell": {"a": 10.406, "b": 5.056, "c": 7.191, "beta": 112.79}, "sites": [["Ti", "4a", 0, 0, 0], ["Ti", "8f", 0.1324, 0.4899, 0.227], ["O", "4e", 0, 0.1877, 0.25], ["O", "8f", 0.0744, 0.3348, 0.942], ["O", "8f", 0.1849, 0.1469, 0.6538]], "relaxed_in": "r²SCAN+U (U = 1.4 eV on Ti)", "before_relaxation": {"source": "a measured one from the Crystallography Open Database", "space_group": "C2/c", "cell": {"a": 10.115, "b": 5.074, "c": 7.182, "beta": 112.03}, "sites": [["Ti", "4a", 0, 0, 0], ["Ti", "8f", 0.1286, 0.4874, 0.2186], ["O", "4e", 0, 0.1877, 0.25], ["O", "8f", 0.081, 0.3435, 0.9433], ["O", "8f", 0.189, 0.1646, 0.6542]]}}, "values": {"formation_energy_eV_per_atom": -3.206, "energy_above_hull_meV_per_atom": 14, "band_gap_eV": 0.1, "gap_is_direct": true, "least_direct_gap_eV": 0.1, "density_g_per_cm3": 4.26, "volume_Å3_per_atom": 10.9, "magnetic_order": "ferromagnetic", "kind_of_order_is_decided_in_this_method": false, "net_moment_μB_per_formula_unit": 2.0, "dimensions_of_bonding": 3, "is_polar": false, "nearest_neighbours_Å": {"Ti–O": 1.89}, "neighbours": {"Ti1": "6 O (2 at 1.96, 2 at 1.97 and 2 at 2.03 Å) [TiO₆ octahedron, angles 85 to 95°]", "Ti2": "6 O at 1.89 to 2.21 Å [TiO₆ octahedron, uneven bonds, angles 75 to 111°]", "O1": "4 Ti (2 at 2.03 and 2 at 2.11 Å)", "O2": "4 Ti at 1.97 to 2.21 Å", "O3": "3 Ti (1 at 1.89, 1 at 1.96 and 1 at 2.04 Å)"}, "shortest_distances_of_other_pairs_Å": {"Ti–Ti": 2.9}, "lowest_mixture_of_other_formulas": [{"formula": "Ti4O7", "space_group": "P1", "share_of_atoms": 0.688, "formation_energy_eV_per_atom": -3.238, "structure_is_from": "the Materials Project"}, {"formula": "Ti2O3", "space_group": "Immm", "share_of_atoms": 0.312, "formation_energy_eV_per_atom": -3.146, "structure_is_from": "OQMD"}], "energy_above_that_mixture_meV_per_atom": 3}, "measured": ["Measured at 300 K: a = 10.115 Å, b = 5.074 Å, c = 7.182 Å and β = 112.03° (Tanaka et al., Crystal Growth & Design, 2014; COD 4512563). The relaxed volume is 2.1% larger. In the measured cell, the relaxed fractional coordinates put every atom within 0.10 Å of its measured place.", "Measured on Ti3O5 (C2/m): band gap 0.3 eV (single crystal, 295 K, onset of optical conductivity from polarized reflectivity).", "Measured on Ti3O5 (C2/m): band gap 0.14 eV.", "Measured: density 4.35 g/cm³ (γ, monoclinic, X-ray density).", "Measured on Ti3O5 (C2/m): formation enthalpy -3.1862 eV/atom (298 K).", "Measured on Ti3O5 (C2/m): formation enthalpy -587.65 kcal/mol (298 K).", "Measured on Ti3O5 (C2/m): formation enthalpy -2459.4 kJ/mol (298 K).", "Measured: volume 10.68 Å³/atom (300 K, diffraction)."], "notes_on_the_results": {"notes": ["Through its 6 O, Ti1 shares edges with 4 Ti, and corners with 8 Ti (Ti–O–Ti 124 to 141°). Through its 6 O, Ti2 shares a face with 1 Ti, edges with 3 Ti, and corners with 7 Ti (Ti–O–Ti 122 to 141°).", "The crystal lies 14 meV per atom above another structure of this formula, one from our own calculations in space group Cmc2_1. That structure has a formation energy of −3.220 eV per atom and 11.8 Å³ per atom, and is listed with 16 atoms in its primitive cell. On its own mesh of k-points, that structure's gap is 0.6 eV in r²SCAN+U (a full calculation may find another magnetic order, and a gap that differs by about 1 eV).", "The relaxed crystal is itself among the listed phases, one from the Materials Project, and the Materials Project or the COD lists a sample in its space group.", "The magnetic order is undecided, since the lowest states are too close to rank with confidence.", "Occupations of the d shells' natural orbitals, out of 1 for each spin, with U = 1.4 eV on Ti: Ti1, majority 0.34, 0.28, 0.26, 0.17, 0.16 and minority 0.28, 0.26, 0.14 × 2, 0.12; Ti2, majority 0.86, 0.24, 0.20, 0.17, 0.12 and minority 0.22, 0.19, 0.12, 0.10, 0.07.", "The electrons with a U may settle in several states, and this is the lowest that a search found in this cell.", "The band gap is direct, at the zone-boundary point k = (1, 0, 0). Both edges of the gap belong to the majority spin. Here k is in the reciprocal axes of the conventional cell."]}, "run_times": {"relaxation_and_ground_state": ["r²SCAN+U single point, 4 runs (16 atoms): from 9 s (30 k-points, spin-polarised, light settings) to 14 s (60 k-points, spin-polarised) on 4 vCPUs (AMD EPYC), summing to 46 s.", "r²SCAN+U single point, 15 runs (spin-polarised): from 8 s (16 atoms, 192 k-points, light settings) to 91 s (32 atoms, 120 k-points, light settings) on 16 vCPUs, summing to 6.0 min.", "r²SCAN+U search for the lowest filling of the orbitals, 2 runs (16 atoms, 15 k-points, spin-polarised, light settings): 11 s to 2.2 min each on 4 vCPUs (AMD EPYC).", "r²SCAN+U relaxation, 3 runs (16 atoms): from 19 s (240 k-points, 10 steps) to 44 s (240 k-points, spin-polarised, 12 steps) on 16 vCPUs (AMD EPYC), summing to 1.7 min.", "r²SCAN+U single point (32 atoms, 120 k-points, spin-polarised, light settings): 1.9 min on 16 vCPUs (Intel Xeon).", "r²SCAN+U single point with band energies, 2 runs (16 atoms, 480 k-points, spin-polarised): 23 s (bands at 26 k-points) and 40 s (bands at 389 k-points) on 16 vCPUs (AMD EPYC).", "Together these used 3.0 vCPU-hours."]}}